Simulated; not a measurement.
{"formula": "La6ZnSe5", "space_group": "C2/m", "property": "electric field gradients and quadrupole couplings", "method": {"name": "r²SCAN+rVV10", "program": "dft", "known_error": "In our tests on 74 crystals, 83 quadrupole couplings of various elements lay typically 10% from the measured ones, and within 25% four times in five, though small ones can be far off."}, "notes": ["The gradients are for atoms at rest. Vzz is the tensor's principal value of largest size. A coupling is the size of eQVzz/h, for the isotope's tabulated quadrupole moment Q (Stone, IAEA, INDC(NDS)-0833, 2021). A site's number counts its element's sites in the structure's order."], "caution": "Some of these results are doubtful; see the notes after them.", "structure": {"cell": {"a": 7.503, "b": 12.966, "c": 7.472, "beta": 109.51}, "sites": [["La", "4i", 0.2482, 0, 0.7509], ["La", "8j", 0.2515, 0.3343, 0.7516], ["Zn", "2a", 0, 0, 0], ["Se", "2d", 0, 0.5, 0.5], ["Se", "4g", 0, 0.334, 0], ["Se", "4h", 0, 0.1681, 0.5]], "relaxed_in": "r²SCAN+rVV10", "starting_structure": "a calculated one from the Alexandria database"}, "values": {"sites": {"La1": {"Vzz_1e21_V_per_m2": -4.06, "asymmetry": 0.08, "Vzz_axis": "along its bonds to Se and Zn", "isotope": "139La", "quadrupole_coupling_size_MHz": 20.2, "highest_NQR_line_MHz": 4.33}, "La2": {"Vzz_1e21_V_per_m2": -4.5, "asymmetry": 0.03, "Vzz_axis": "along its bonds to Se and Zn", "isotope": "139La", "quadrupole_coupling_size_MHz": 22.4, "highest_NQR_line_MHz": 4.8}, "Zn": {"Vzz_1e21_V_per_m2": -0.32, "asymmetry": 0.18, "isotope": "67Zn", "quadrupole_coupling_size_MHz": 0.943, "highest_NQR_line_MHz": 0.281}, "Se1": {"Vzz_1e21_V_per_m2": 3.41, "asymmetry": 0.74}, "Se2": {"Vzz_1e21_V_per_m2": 1.09, "asymmetry": 0.14}, "Se3": {"Vzz_1e21_V_per_m2": -1.76, "asymmetry": 0.15}}}, "ground_state": {"method": "r²SCAN+rVV10", "program": "dft", "energy_above_hull_meV_per_atom": 16, "magnetic_order": "none"}, "notes_on_the_results": {"notes": ["At Zn, Se1, Se2 and Se3, a coarser mesh of k-points may change the gradient by up to a quarter, or by 0.04 × 10²¹ V/m² where it is small."]}, "run_times": {"this_property": ["r²SCAN+rVV10 single point with electric field gradients, 2 runs (12 atoms): 19 s (288 k-points) and 41 s (576 k-points) on 16 vCPUs (AMD EPYC)."]}}